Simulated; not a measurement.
{"formula": "Co3PaO6", "space_group": "P-1", "property": "magnetic ordering temperature, exchange couplings and magnons", "method": {"name": "r²SCAN linear response, with a classical Monte Carlo", "program": "The DFT code and UppASD 6.0.2"}, "notes": ["These values belong to the calculated collinear order, which may well not be the real one, and another order would have others.", "The spins are turned slightly, with all the electrons free to relax, and the energy is mapped on E = −Σ J e·e over pairs of unit vectors, so a positive J favours parallel spins.", "The response leaves out the U with which the crystal was relaxed.", "The model leaves out anisotropy, which can hold a collinear order against a small gain.", "The Curie–Weiss temperature is much rougher than an ordering temperature, and can have the wrong sign where couplings compete.", "A coupling's neighbours are the number of such pairs that an atom of its first site has, on average.", "An element's sites are numbered as they come in the structure.", "The values leave out spin–orbit coupling.", "The remaining notes are on the crystal's structure and ground state.", "Few compounds of Pa have been made, so a missing competing phase is likelier than usual.", "In our tests on oxides, the gap in r²SCAN with a U missed measured ones by 0.5 eV on average, and was about as often too wide as too narrow.", "r²SCAN+U can choose the wrong magnetic order, or give one to a crystal that really has none."], "caution": "Some of these results are doubtful; see the notes after them.", "values": {"curie_temperature_K": null, "mean_field_temperature_K": 263, "curie_weiss_temperature_K": -29, "model_keeps_the_order": false, "magnon_bandwidth_meV": null, "mean_spins_with_what_they_induce_μB": {"Co3": 2.76, "Co2": 3.05, "Co1": 1.81}, "chief_couplings": [{"pair": "Co3–Co2", "distance_Å": 2.99, "neighbours": 2, "spins": "parallel", "J_meV": 10.6}, {"pair": "Co2–Co1", "distance_Å": 3.01, "neighbours": 2, "spins": "opposed", "J_meV": 1.5}, {"pair": "Co3–Co1", "distance_Å": 3.03, "neighbours": 2, "spins": "opposed", "J_meV": -30.2}, {"pair": "Co3–Co3", "distance_Å": 6.06, "neighbours": 2, "spins": "parallel", "J_meV": 2.2}, {"pair": "Co1–Co1", "distance_Å": 6.06, "neighbours": 2, "spins": "parallel", "J_meV": 3.2}, {"pair": "Co2–Co2", "distance_Å": 8.26, "neighbours": 2, "spins": "parallel", "J_meV": 0.5}]}, "structure": {"cell": {"a": 5.648, "b": 6.055, "c": 6.014, "alpha": 59.47, "beta": 64.41, "gamma": 89.66}, "sites": [["Co", "1a", 0, 0, 0], ["Co", "1b", 0, 0, 0.5], ["Co", "1c", 0, 0.5, 0], ["Pa", "1h", 0.5, 0.5, 0.5], ["O", "2i", 0.1949, 0.1986, 0.5938], ["O", "2i", 0.2188, 0.7163, 0.5739], ["O", "2i", 0.2111, 0.2257, 0.0085]], "relaxed_in": "r²SCAN+U (U = 2.3 eV on Co)", "starting_structure": "a calculated one from the Alexandria database"}, "ground_state": {"method": "r²SCAN+U", "program": "dft", "energy_above_hull_meV_per_atom": 253, "magnetic_order": "ferrimagnetic"}, "notes_on_the_results": {"notes": ["In this calculation it is an insulator, with a gap of 0.36 eV. That is judged on a k-mesh, between whose points so narrow a gap may close. The moments on Pa (0.12 μB) and O2 (0.13 μB) count as induced, and not as spins. Induced moments are by Hirshfeld's partitioning.", "All of one atom's couplings add up to: Co3 +85.2, Co2 +17.0, Co1 +63.1 meV. In such a sum each counts as positive where it favours this order. The model fades them out between 7 and 14 Å, and each sum is of the faded ones, though the chief couplings are given whole. In the model, parallel spins lie 38 meV per spin above this order, with the structure held.", "Cooled in UppASD, the model ends in a spiral or canted state, 0.04 meV per spin below this order. That gain is 0.1% of the cooled state's energy. In that state the Co3–Co2 pairs at 2.99 Å that are parallel in this order have a mean cosine of +0.98, and the Co3–Co2 pairs at 7.13 Å that are parallel in this order have a mean cosine of 0.00.", "In a classical Monte Carlo (UppASD) the cooled state orders at 63 K, against 263 K in mean field. Since that state isn't the collinear order that was calculated, only the mean-field figure, which is nearly the same for both, is given as a value. In one direction its order has next to no stiffness, since its layers or chains are hardly coupled or since couplings cancel, and a lone layer or chain of such spins never quite orders. So the Monte Carlo's figure is only an estimate: the temperature at which the order spreads across the finite sample that was simulated, or across one of its layers. Whether and where the real crystal orders would depend on its anisotropy and on quantum fluctuations, which are left out. In a ferrimagnet the Curie–Weiss temperature describes only the susceptibility far above the transition, and says little about the transition itself.", "The response is on a k-mesh of 210 points, with a smearing of 0.05 eV.", "With the same couplings, quantum spins that all had one S would have mean-field and Curie–Weiss temperatures (S + 1)/S times as large as these classical ones. But the model's moments differ in size, and if the real spins do too, no such factor holds."]}, "run_times": {"this_property": ["r²SCAN single point (10 atoms, 5×5×5 k-mesh, spin-polarised, light settings): 12 s on 16 vCPUs (Intel Xeon).", "r²SCAN single point with exchange couplings (10 atoms, 210 k-points, spin-polarised): 4.7 min on 16 vCPUs (Intel Xeon).", "UppASD, classical Heisenberg Monte Carlo temperature scan with the model's ground state and spin waves (3 spins and 339 couplings per cell, supercells of some thousands of spins): 5.8 min on 2 vCPUs (AMD EPYC).", "Together these used 90 vCPU-minutes."]}}